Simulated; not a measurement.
{"material": "amorphous Al₂O₃ on GaSb", "family": "amorphous insulators on silicon, germanium and other cubic channels", "design": {"channel": "GaSb", "host": "Al", "guest": "Al", "share": 0.2, "nitrogen": 0}, "what": "one periodic stack of amorphous Al₂O₃ and GaSb(001), with two interfaces", "formula": "Al74Ga48O123Sb40", "method": "A stack is periodic, with two abrupt interfaces on GaSb(001), and has no native oxide, interlayer, hydrogen or fixed charge. Both of the channel's faces end in Ga. The insulator has just enough extra anions to take the electrons of the faces' cut bonds. The insulator was melted and quenched between the faces by the learned potential PET-MAD, with every mass set to 25 u, under restraints that keep the channel whole, its back bonds free of anions, the anions apart and the film unpolarised. Then r²SCAN relaxed it for up to about eight steps at one k-point, with the channel's inner planes held, and lined up the two sides by the potentials at their atoms. The insulator's edges are medians over 6 cells of the glass alone, which PET-MAD quenched and r²SCAN relaxed. They are from PBE0 with 1/ε∞ of exact exchange, in one snapshot of PET-MAD's zero-point and 300 K vibrations. The channel's edges are HSE06's at r²SCAN's lattice, with the valence edge raised as spin–orbit coupling raises r²SCAN's. The code is our DFT code, but for the channel's lattice and spin–orbit shift and the glass's ε∞, which are VASP's.", "check_against_measurements": {"summary": "This method failed its check, against internal photoemission from one group on 12 channels and photoemission from seven groups on silicon. Between channels, a change in the insulator's conduction edge over the channel's valence edge was 0.68 eV off (root mean square), where 0.5 was allowed and predicting no change gives 0.70. A change of insulator was 0.69 eV off for electrons, against 0.64, and 0.87 for holes, against 0.92. Without silica, both were about twice as far off as predicting no change. Against internal photoemission, the conduction edges of insulators other than silica lay 0.5 eV too low on silicon, on average, and 0.5 eV too high on germanium. Barriers for holes were 0.7 eV too high on average, and Al₂O₃'s and HfO₂'s on silicon 0.9 to 2.3 eV too high. Nine of the alloy channels weren't compared, SiGe among them. The channel's gap, which the barrier for electrons subtracts, is unchecked, as are the density, the permittivity and the bonds.", "properties": {}}, "caveats": ["The potential feels no long-range field, and it sets where the ions near the interface end up, and so the interface's dipole. Melting eight pairs again in r²SCAN moved their mean barriers by up to 0.7 eV, and the standard errors leave that out.", "A stack has a gap if r²SCAN gives it over 0.3 eV at its one k-point. The others are averaged in, and the mean is unsound if they are the majority.", "By our own rule, a cell is partly crystallised if its cations' strongest Bragg peak is over half a perfect crystal's. Glassy ones have 0.15 to 0.4 of it, and some lie between.", "The hybrid's gaps of these glasses can miss those of real films by about 2 eV either way. Silica's is 9.9 eV against a measured 8.9 (Afanas'ev and Stesmans, 2000)."], "against_photoemission": "In this design's mean, the insulator's conduction edge over the channel's valence edge is 0.17 eV below one group's measured value, and the barrier for holes is 1.37 eV above what follows from that group's gap of the insulator.", "this_stack": {"electron_barrier_ev": 2.847, "hole_barrier_ev": 3.887, "r2scan_gap_at_one_k_point_ev": 0.999}, "mean_of_all_stacks": {"electron_barrier_ev": 2.362, "hole_barrier_ev": 4.372, "percent_with_a_gap": 100.0}, "partly_crystallised": false, "strongest_bragg_peak_of_the_cations": 0.209, "mean_atom_of_the_channel_faces": {"bonds_to_insulator_anions": 2.0, "bonds_to_insulator_cations": 0.375, "bonds_along_the_face": 0.0, "share_with_under_four_bonds": 0.125}, "largest_force_left_ev_angstrom": 0.076, "quench_ps": 13.8, "structure_from_learned_potential": {"lattice_angstrom": [[12.272, 0.0, 0.0], [0.0, 12.272, 0.0], [0.0, 0.0, 34.067]], "sites_fractional": [["Ga", 0.9726, 0.9939, 0.4442], ["Ga", 0.2677, 0.2782, 0.4592], ["Ga", 0.977, 0.4621, 0.4549], ["Ga", 0.2269, 0.8262, 0.4576], ["Ga", 0.5086, 0.0033, 0.4441], ["Ga", 0.7622, 0.2872, 0.4582], ["Ga", 0.4529, 0.4746, 0.4355], ["Ga", 0.7739, 0.7918, 0.4568], ["Sb", 0.1289, 0.3753, 0.4071], ["Sb", 0.3764, 0.1388, 0.4087], ["Sb", 0.1142, 0.89, 0.3989], ["Sb", 0.3605, 0.65, 0.4084], ["Sb", 0.6246, 0.3782, 0.4057], ["Sb", 0.8634, 0.1435, 0.4071], ["Sb", 0.6369, 0.8769, 0.403], ["Sb", 0.8746, 0.6275, 0.4139], ["Ga", 0.0045, 0.2509, 0.3616], ["Ga", 0.2575, 0.0096, 0.3598], ["Ga", 0.9925, 0.7401, 0.3615], ["Ga", 0.2533, 0.506, 0.3623], ["Ga", 0.5034, 0.2517, 0.36], ["Ga", 0.7554, 0.0083, 0.3597], ["Ga", 0.5001, 0.7457, 0.3608], ["Ga", 0.752, 0.5085, 0.3629], ["Sb", 0.125, 0.125, 0.3152], ["Sb", 0.375, 0.375, 0.3152], ["Sb", 0.125, 0.625, 0.3152], ["Sb", 0.375, 0.875, 0.3152], ["Sb", 0.625, 0.125, 0.3152], ["Sb", 0.875, 0.375, 0.3152], ["Sb", 0.625, 0.625, 0.3152], ["Sb", 0.875, 0.875, 0.3152], ["Ga", 0.0, 0.0, 0.2702], ["Ga", 0.25, 0.25, 0.2702], ["Ga", 0.0, 0.5, 0.2702], ["Ga", 0.25, 0.75, 0.2702], ["Ga", 0.5, 0.0, 0.2702], ["Ga", 0.75, 0.25, 0.2702], ["Ga", 0.5, 0.5, 0.2702], ["Ga", 0.75, 0.75, 0.2702], ["Sb", 0.125, 0.375, 0.2251], ["Sb", 0.375, 0.125, 0.2251], ["Sb", 0.125, 0.875, 0.2251], ["Sb", 0.375, 0.625, 0.2251], ["Sb", 0.625, 0.375, 0.2251], ["Sb", 0.875, 0.125, 0.2251], ["Sb", 0.625, 0.875, 0.2251], ["Sb", 0.875, 0.625, 0.2251], ["Ga", 0.0, 0.25, 0.1801], ["Ga", 0.25, 0.0, 0.1801], ["Ga", 0.0, 0.75, 0.1801], ["Ga", 0.25, 0.5, 0.1801], ["Ga", 0.5, 0.25, 0.1801], ["Ga", 0.75, 0.0, 0.1801], ["Ga", 0.5, 0.75, 0.1801], ["Ga", 0.75, 0.5, 0.1801], ["Sb", 0.125, 0.125, 0.1351], ["Sb", 0.375, 0.375, 0.1351], ["Sb", 0.125, 0.625, 0.1351], ["Sb", 0.375, 0.875, 0.1351], ["Sb", 0.625, 0.125, 0.1351], ["Sb", 0.875, 0.375, 0.1351], ["Sb", 0.625, 0.625, 0.1351], ["Sb", 0.875, 0.875, 0.1351], ["Ga", 0.9955, 0.0043, 0.0929], ["Ga", 0.2587, 0.2418, 0.0881], ["Ga", 0.0063, 0.4911, 0.0921], ["Ga", 0.2499, 0.7526, 0.0906], ["Ga", 0.4993, 0.0045, 0.0883], ["Ga", 0.7425, 0.2582, 0.0886], ["Ga", 0.4926, 0.5093, 0.0922], ["Ga", 0.7489, 0.7514, 0.0909], ["Sb", 0.1257, 0.3667, 0.0468], ["Sb", 0.3903, 0.1311, 0.0366], ["Sb", 0.1285, 0.8886, 0.0494], ["Sb", 0.3842, 0.6416, 0.0446], ["Sb", 0.6246, 0.4049, 0.0458], ["Sb", 0.864, 0.113, 0.0459], ["Sb", 0.6188, 0.8694, 0.0464], ["Sb", 0.8842, 0.6227, 0.0507], ["Ga", 0.0305, 0.1955, 0.0108], ["Ga", 0.2402, 0.0053, 0.9968], ["Ga", 0.986, 0.7723, 0.012], ["Ga", 0.2687, 0.4943, 0.0098], ["Ga", 0.4773, 0.3193, 0.999], ["Ga", 0.7728, 0.954, 0.0011], ["Ga", 0.5427, 0.7216, 0.9927], ["Ga", 0.733, 0.5639, 0.0018], ["Al", 0.2626, 0.3828, 0.9375], ["O", 0.6663, 0.9711, 0.5559], ["O", 0.5656, 0.2025, 0.6883], ["O", 0.8066, 0.3733, 0.8191], ["O", 0.332, 0.1839, 0.688], ["Al", 0.5675, 0.8955, 0.8671], ["O", 0.6283, 0.4628, 0.7794], ["Al", 0.641, 0.0965, 0.5858], ["O", 0.5152, 0.5404, 0.8881], ["Al", 0.702, 0.2001, 0.7035], ["O", 0.525, 0.5529, 0.7189], ["O", 0.9613, 0.3275, 0.7055], ["Al", 0.3918, 0.026, 0.8478], ["Al", 0.3827, 0.8579, 0.9262], ["O", 0.036, 0.1485, 0.7659], ["O", 0.4393, 0.9411, 0.889], ["Al", 0.3754, 0.2313, 0.9006], ["O", 0.6067, 0.7623, 0.8855], ["Al", 0.4125, 0.4697, 0.8593], ["Al", 0.5639, 0.0507, 0.6781], ["Al", 0.0773, 0.4086, 0.7188], ["Al", 0.1811, 0.1008, 0.8549], ["Al", 0.1483, 0.6396, 0.6924], ["O", 0.0784, 0.7201, 0.9729], ["Al", 0.6623, 0.5645, 0.699], ["O", 0.1141, 0.7288, 0.7303], ["O", 0.518, 0.2031, 0.8953], ["Al", 0.8456, 0.3679, 0.6707], ["Al", 0.25, 0.941, 0.5812], ["O", 0.0715, 0.493, 0.4929], ["O", 0.0366, 0.8881, 0.9132], ["O", 0.124, 0.3444, 0.9207], ["Al", 0.0219, 0.6439, 0.76], ["Al", 0.0122, 0.0157, 0.7885], ["O", 0.875, 0.8423, 0.9848], ["Al", 0.0249, 0.2915, 0.6023], ["Al", 0.8176, 0.2041, 0.6129], ["O", 0.881, 0.061, 0.9055], ["Al", 0.2649, 0.6761, 0.8755], ["Al", 0.6036, 0.8804, 0.5228], ["Al", 0.1267, 0.85, 0.6482], ["O", 0.1738, 0.5959, 0.5556], ["O", 0.34, 0.2279, 0.5922], ["O", 0.1444, 0.1175, 0.9849], ["O", 0.539, 0.5963, 0.9558], ["Al", 0.5991, 0.4768, 0.93], ["O", 0.2624, 0.9825, 0.8325], ["O", 0.728, 0.8305, 0.6139], ["Al", 0.4398, 0.885, 0.7113], ["O", 0.6992, 0.0552, 0.706], ["Al", 0.1825, 0.8556, 0.7351], ["O", 0.6102, 0.6928, 0.8106], ["O", 0.7203, 0.207, 0.8735], ["O", 0.7846, 0.2371, 0.6636], ["Al", 0.6347, 0.2593, 0.919], ["O", 0.2818, 0.4177, 0.5459], ["O", 0.7444, 0.5082, 0.9517], ["Al", 0.1745, 0.7268, 0.5325], ["Al", 0.0841, 0.4642, 0.801], ["Al", 0.7764, 0.7892, 0.9489], ["O", 0.4391, 0.3938, 0.8162], ["Al", 0.4471, 0.701, 0.5713], ["O", 0.273, 0.9511, 0.4899], ["Al", 0.7063, 0.3359, 0.784], ["Al", 0.6895, 0.5928, 0.7866], ["Al", 0.4149, 0.6558, 0.723], ["O", 0.0532, 0.795, 0.5314], ["O", 0.8309, 0.8543, 0.6993], ["O", 0.7349, 0.1672, 0.9438], ["O", 0.4903, 0.7823, 0.7446], ["Al", 0.1025, 0.5991, 0.9452], ["O", 0.256, 0.8903, 0.9502], ["Al", 0.1768, 0.0553, 0.5077], ["Al", 0.3827, 0.9078, 0.5241], ["Al", 0.2747, 0.6493, 0.7969], ["O", 0.6828, 0.223, 0.4946], ["O", 0.4182, 0.3926, 0.6728], ["O", 0.551, 0.9024, 0.6736], ["Al", 0.7406, 0.7604, 0.7172], ["O", 0.9089, 0.9501, 0.5608], ["Al", 0.7838, 0.3426, 0.8696], ["O", 0.47, 0.1278, 0.8229], ["Al", 0.2933, 0.5497, 0.5803], ["O", 0.6583, 0.7016, 0.6782], ["O", 0.1439, 0.0253, 0.5611], ["O", 0.2805, 0.1615, 0.7637], ["O", 0.492, 0.8063, 0.9528], ["O", 0.8811, 0.9715, 0.7717], ["O", 0.501, 0.9574, 0.4948], ["O", 0.9583, 0.1633, 0.5939], ["O", 0.3777, 0.7636, 0.6872], ["Al", 0.3344, 0.0803, 0.7264], ["Al", 0.2415, 0.3275, 0.5892], ["Al", 0.1351, 0.1995, 0.9381], ["Al", 0.4485, 0.2778, 0.6975], ["O", 0.1098, 0.103, 0.9017], ["Al", 0.4708, 0.2594, 0.7964], ["O", 0.5615, 0.3447, 0.9544], ["O", 0.4624, 0.322, 0.7485], ["Al", 0.8155, 0.9792, 0.7211], ["O", 0.3138, 0.5701, 0.8462], ["Al", 0.9821, 0.1896, 0.7198], ["O", 0.1917, 0.3693, 0.6905], ["Al", 0.4173, 0.4357, 0.5252], ["O", 0.161, 0.6862, 0.9099], ["Al", 0.8462, 0.5623, 0.92], ["O", 0.736, 0.6276, 0.7398], ["Al", 0.3596, 0.7718, 0.6371], ["O", 0.7537, 0.2702, 0.7429], ["O", 0.6135, 0.25, 0.8085], ["O", 0.3541, 0.3786, 0.8951], ["Al", 0.0107, 0.0328, 0.5841], ["O", 0.9271, 0.7408, 0.7768], ["O", 0.9042, 0.2979, 0.8965], ["O", 0.696, 0.7955, 0.5012], ["O", 0.7783, 0.8367, 0.8375], ["O", 0.1604, 0.2214, 0.8307], ["O", 0.9871, 0.2162, 0.9595], ["O", 0.332, 0.6689, 0.6043], ["Al", 0.4324, 0.1266, 0.5859], ["O", 0.2186, 0.7532, 0.8378], ["O", 0.2182, 0.186, 0.4968], ["O", 0.2827, 0.5803, 0.6951], ["Al", 0.6174, 0.8028, 0.6429], ["Al", 0.9691, 0.8953, 0.5166], ["O", 0.26, 0.8844, 0.6287], ["Al", 0.6195, 0.2649, 0.5374], ["O", 0.4186, 0.5707, 0.5495], ["O", 0.498, 0.7648, 0.6157], ["O", 0.8908, 0.8854, 0.4724], ["Al", 0.1611, 0.2221, 0.7812], ["O", 0.4844, 0.8048, 0.5385], ["Al", 0.482, 0.4674, 0.7639], ["O", 0.2781, 0.7828, 0.7712], ["O", 0.2648, 0.4543, 0.6181], ["Al", 0.8847, 0.4979, 0.8277], ["O", 0.1193, 0.3598, 0.7668], ["Al", 0.133, 0.8136, 0.9353], ["O", 0.7282, 0.9293, 0.9453], ["O", 0.9187, 0.0702, 0.7013], ["O", 0.6689, 0.3871, 0.8969], ["O", 0.3169, 0.1256, 0.8755], ["O", 0.237, 0.7096, 0.487], ["Al", 0.5994, 0.1557, 0.8502], ["O", 0.6409, 0.0193, 0.874], ["O", 0.1051, 0.9112, 0.6944], ["O", 0.5379, 0.1527, 0.5532], ["O", 0.1177, 0.9225, 0.7761], ["O", 0.1311, 0.7122, 0.6494], ["Al", 0.2048, 0.2346, 0.6712], ["O", 0.8657, 0.3813, 0.4727], ["O", 0.5162, 0.9017, 0.8195], ["O", 0.9085, 0.3456, 0.6237], ["O", 0.7053, 0.8402, 0.7609], ["O", 0.7813, 0.6016, 0.8268], ["O", 0.0333, 0.4474, 0.8482], ["O", 0.2095, 0.5137, 0.9585], ["Al", 0.2182, 0.867, 0.8083], ["O", 0.7493, 0.4651, 0.6815], ["O", 0.148, 0.5863, 0.7884], ["Al", 0.0065, 0.006, 0.8894], ["Al", 0.7181, 0.7163, 0.852], ["O", 0.052, 0.546, 0.7133], ["O", 0.8089, 0.6983, 0.9105], ["O", 0.2974, 0.9414, 0.7216], ["O", 0.3545, 0.3946, 0.983], ["O", 0.5336, 0.0807, 0.6236], ["O", 0.6989, 0.7107, 0.9848], ["Al", 0.1372, 0.467, 0.5346], ["O", 0.2737, 0.8248, 0.5521], ["O", 0.3836, 0.5826, 0.7693], ["O", 0.2822, 0.2337, 0.941], ["Al", 0.5745, 0.8132, 0.7845], ["O", 0.0437, 0.0108, 0.4937], ["Al", 0.7381, 0.0423, 0.9113], ["O", 0.1015, 0.1489, 0.6902], ["Al", 0.0063, 0.4039, 0.8968], ["Al", 0.7786, 0.9355, 0.5874], ["Al", 0.5079, 0.6756, 0.9117], ["O", 0.3692, 0.0056, 0.565], ["O", 0.099, 0.3619, 0.5668], ["Al", 0.8777, 0.1919, 0.9286], ["O", 0.375, 0.3982, 0.4746], ["O", 0.9861, 0.526, 0.9321], ["Al", 0.0371, 0.0238, 0.6772], ["O", 0.1506, 0.2564, 0.6247], ["O", 0.3747, 0.7283, 0.9014], ["Al", 0.8341, 0.8399, 0.7902], ["O", 0.8545, 0.4803, 0.8793], ["O", 0.7683, 0.0621, 0.6127], ["Al", 0.2977, 0.4574, 0.6689], ["O", 0.0445, 0.9665, 0.629], ["O", 0.9576, 0.5198, 0.7835], ["O", 0.4704, 0.032, 0.7199], ["O", 0.5389, 0.3787, 0.5349], ["O", 0.0399, 0.0214, 0.8393], ["O", 0.711, 0.2324, 0.5787]]}, "structure_after_r2scan": {"lattice_angstrom": [[12.272, 0.0, 0.0], [0.0, 12.272, 0.0], [0.0, 0.0, 34.067]], "sites_fractional": [["Ga", 0.9633, 0.9989, 0.4414], ["Ga", 0.2621, 0.2732, 0.4573], ["Ga", 0.975, 0.4589, 0.4516], ["Ga", 0.1861, 0.8314, 0.4656], ["Ga", 0.5031, 0.9966, 0.4429], ["Ga", 0.7551, 0.2873, 0.4565], ["Ga", 0.4428, 0.4755, 0.4337], ["Ga", 0.767, 0.7889, 0.4538], ["Sb", 0.1263, 0.3718, 0.4053], ["Sb", 0.3752, 0.1369, 0.4087], ["Sb", 0.1079, 0.8897, 0.3996], ["Sb", 0.3477, 0.648, 0.4079], ["Sb", 0.619, 0.3828, 0.4056], ["Sb", 0.855, 0.1459, 0.405], ["Sb", 0.6312, 0.8741, 0.4008], ["Sb", 0.8729, 0.6263, 0.4134], ["Ga", 0.0017, 0.2478, 0.3606], ["Ga", 0.2555, 0.007, 0.3606], ["Ga", 0.9912, 0.7396, 0.3616], ["Ga", 0.2514, 0.502, 0.361], ["Ga", 0.503, 0.2515, 0.3601], ["Ga", 0.7527, 0.0058, 0.3588], ["Ga", 0.493, 0.7393, 0.3606], ["Ga", 0.7511, 0.5082, 0.3624], ["Sb", 0.125, 0.125, 0.3152], ["Sb", 0.375, 0.375, 0.3152], ["Sb", 0.125, 0.625, 0.3152], ["Sb", 0.375, 0.875, 0.3152], ["Sb", 0.625, 0.125, 0.3152], ["Sb", 0.875, 0.375, 0.3152], ["Sb", 0.625, 0.625, 0.3152], ["Sb", 0.875, 0.875, 0.3152], ["Ga", 0.0, 0.0, 0.2702], ["Ga", 0.25, 0.25, 0.2702], ["Ga", 0.0, 0.5, 0.2702], ["Ga", 0.25, 0.75, 0.2702], ["Ga", 0.5, 0.0, 0.2702], ["Ga", 0.75, 0.25, 0.2702], ["Ga", 0.5, 0.5, 0.2702], ["Ga", 0.75, 0.75, 0.2702], ["Sb", 0.125, 0.375, 0.2251], ["Sb", 0.375, 0.125, 0.2251], ["Sb", 0.125, 0.875, 0.2251], ["Sb", 0.375, 0.625, 0.2251], ["Sb", 0.625, 0.375, 0.2251], ["Sb", 0.875, 0.125, 0.2251], ["Sb", 0.625, 0.875, 0.2251], ["Sb", 0.875, 0.625, 0.2251], ["Ga", 0.0, 0.25, 0.1801], ["Ga", 0.25, 0.0, 0.1801], ["Ga", 0.0, 0.75, 0.1801], ["Ga", 0.25, 0.5, 0.1801], ["Ga", 0.5, 0.25, 0.1801], ["Ga", 0.75, 0.0, 0.1801], ["Ga", 0.5, 0.75, 0.1801], ["Ga", 0.75, 0.5, 0.1801], ["Sb", 0.125, 0.125, 0.1351], ["Sb", 0.375, 0.375, 0.1351], ["Sb", 0.125, 0.625, 0.1351], ["Sb", 0.375, 0.875, 0.1351], ["Sb", 0.625, 0.125, 0.1351], ["Sb", 0.875, 0.375, 0.1351], ["Sb", 0.625, 0.625, 0.1351], ["Sb", 0.875, 0.875, 0.1351], ["Ga", 0.996, 0.0027, 0.0922], ["Ga", 0.2579, 0.2408, 0.0876], ["Ga", 0.0066, 0.4897, 0.0914], ["Ga", 0.2517, 0.7504, 0.0899], ["Ga", 0.5008, 0.0031, 0.0873], ["Ga", 0.7436, 0.2558, 0.0881], ["Ga", 0.4945, 0.5068, 0.0913], ["Ga", 0.7482, 0.7513, 0.0908], ["Sb", 0.1214, 0.3603, 0.0451], ["Sb", 0.3865, 0.1258, 0.0349], ["Sb", 0.1245, 0.8818, 0.0481], ["Sb", 0.381, 0.6339, 0.0426], ["Sb", 0.6228, 0.3986, 0.0437], ["Sb", 0.8596, 0.1053, 0.044], ["Sb", 0.6171, 0.8641, 0.0443], ["Sb", 0.8788, 0.6182, 0.0497], ["Ga", 0.0262, 0.1884, 0.0091], ["Ga", 0.2346, 0.9981, 0.9956], ["Ga", 0.9809, 0.7658, 0.0104], ["Ga", 0.2651, 0.485, 0.008], ["Ga", 0.4732, 0.3108, 0.9972], ["Ga", 0.7704, 0.9456, 0.998], ["Ga", 0.5376, 0.7115, 0.991], ["Ga", 0.7292, 0.5558, 0.9996], ["Al", 0.2571, 0.3736, 0.9359], ["O", 0.6625, 0.9571, 0.5526], ["O", 0.557, 0.19, 0.6859], ["O", 0.8012, 0.3621, 0.8171], ["O", 0.3234, 0.1689, 0.6847], ["Al", 0.56, 0.8855, 0.8652], ["O", 0.6221, 0.4517, 0.7775], ["Al", 0.6376, 0.0819, 0.5829], ["O", 0.5095, 0.5316, 0.886], ["Al", 0.6931, 0.1879, 0.7014], ["O", 0.5182, 0.54, 0.7168], ["O", 0.9528, 0.3146, 0.7029], ["Al", 0.3838, 0.0182, 0.8464], ["Al", 0.3773, 0.8486, 0.9246], ["O", 0.0262, 0.1362, 0.7634], ["O", 0.4325, 0.9326, 0.8871], ["Al", 0.3695, 0.2224, 0.8989], ["O", 0.6009, 0.7535, 0.8835], ["Al", 0.407, 0.4608, 0.8576], ["Al", 0.5567, 0.0375, 0.6757], ["Al", 0.0684, 0.3966, 0.7162], ["Al", 0.1739, 0.0921, 0.8527], ["Al", 0.1402, 0.6269, 0.6897], ["O", 0.0728, 0.7113, 0.9714], ["Al", 0.6562, 0.5515, 0.6976], ["O", 0.1077, 0.7159, 0.7277], ["O", 0.5117, 0.1932, 0.8933], ["Al", 0.8374, 0.354, 0.6682], ["Al", 0.2443, 0.9343, 0.5808], ["O", 0.0708, 0.4868, 0.4898], ["O", 0.0328, 0.8782, 0.911], ["O", 0.1181, 0.3354, 0.9185], ["Al", 0.0156, 0.631, 0.7575], ["Al", 0.0044, 0.0041, 0.7866], ["O", 0.8705, 0.8334, 0.9816], ["Al", 0.0191, 0.2789, 0.5996], ["Al", 0.8125, 0.1908, 0.6106], ["O", 0.8757, 0.0514, 0.9036], ["Al", 0.2592, 0.6665, 0.8739], ["Al", 0.5936, 0.8669, 0.5204], ["Al", 0.1225, 0.8382, 0.6472], ["O", 0.1707, 0.5866, 0.5515], ["O", 0.3367, 0.2168, 0.5884], ["O", 0.1394, 0.1094, 0.9831], ["O", 0.5341, 0.5866, 0.9538], ["Al", 0.5939, 0.4675, 0.928], ["O", 0.2553, 0.9721, 0.8308], ["O", 0.722, 0.8142, 0.6105], ["Al", 0.4335, 0.8715, 0.7092], ["O", 0.6909, 0.0429, 0.7038], ["Al", 0.1749, 0.8427, 0.7337], ["O", 0.6059, 0.6817, 0.8092], ["O", 0.714, 0.1962, 0.8714], ["O", 0.7757, 0.2234, 0.661], ["Al", 0.6288, 0.25, 0.917], ["O", 0.2761, 0.4067, 0.5434], ["O", 0.7395, 0.4995, 0.9494], ["Al", 0.1826, 0.7143, 0.528], ["Al", 0.0786, 0.452, 0.7988], ["Al", 0.7697, 0.78, 0.9463], ["O", 0.4339, 0.385, 0.8143], ["Al", 0.4455, 0.6862, 0.57], ["O", 0.2596, 0.9525, 0.4908], ["Al", 0.7007, 0.3253, 0.7821], ["Al", 0.6841, 0.5811, 0.7858], ["Al", 0.4106, 0.6442, 0.7216], ["O", 0.0708, 0.7943, 0.5096], ["O", 0.8221, 0.8428, 0.6965], ["O", 0.7293, 0.1578, 0.9417], ["O", 0.4849, 0.7703, 0.7429], ["Al", 0.0974, 0.5902, 0.9438], ["O", 0.2509, 0.8817, 0.9486], ["Al", 0.1674, 0.0571, 0.5078], ["Al", 0.3708, 0.8943, 0.5219], ["Al", 0.2676, 0.6383, 0.7954], ["O", 0.6823, 0.2153, 0.4926], ["O", 0.408, 0.3774, 0.6704], ["O", 0.5446, 0.8891, 0.6709], ["Al", 0.7366, 0.7467, 0.7159], ["O", 0.9101, 0.9274, 0.558], ["Al", 0.7787, 0.3312, 0.8678], ["O", 0.4633, 0.118, 0.8209], ["Al", 0.2883, 0.538, 0.5782], ["O", 0.6547, 0.6882, 0.6765], ["O", 0.1363, 0.0168, 0.56], ["O", 0.2656, 0.1453, 0.7591], ["O", 0.4871, 0.7956, 0.9506], ["O", 0.8737, 0.9591, 0.7696], ["O", 0.4896, 0.9419, 0.4921], ["O", 0.952, 0.1507, 0.5907], ["O", 0.3737, 0.7485, 0.685], ["Al", 0.325, 0.0648, 0.7233], ["Al", 0.2365, 0.315, 0.5866], ["Al", 0.129, 0.1909, 0.9362], ["Al", 0.4393, 0.2642, 0.6958], ["O", 0.1037, 0.0943, 0.8995], ["Al", 0.4666, 0.2504, 0.7953], ["O", 0.5566, 0.3358, 0.9524], ["O", 0.4545, 0.3096, 0.7468], ["Al", 0.8066, 0.9663, 0.7194], ["O", 0.3079, 0.5606, 0.8442], ["Al", 0.9727, 0.1768, 0.7175], ["O", 0.1813, 0.3559, 0.6871], ["Al", 0.4123, 0.4242, 0.523], ["O", 0.1567, 0.6769, 0.9086], ["Al", 0.841, 0.5525, 0.9176], ["O", 0.729, 0.614, 0.7384], ["Al", 0.3558, 0.7591, 0.6352], ["O", 0.7449, 0.2594, 0.7404], ["O", 0.6083, 0.2395, 0.8067], ["O", 0.3484, 0.3692, 0.8931], ["Al", 0.0034, 0.0194, 0.5826], ["O", 0.9198, 0.7285, 0.7728], ["O", 0.8991, 0.2861, 0.8944], ["O", 0.687, 0.7849, 0.4976], ["O", 0.7764, 0.8246, 0.8357], ["O", 0.1535, 0.211, 0.8276], ["O", 0.9823, 0.2076, 0.9578], ["O", 0.3256, 0.6593, 0.6011], ["Al", 0.4292, 0.1145, 0.5834], ["O", 0.2101, 0.7414, 0.836], ["O", 0.2075, 0.1876, 0.4959], ["O", 0.2734, 0.5671, 0.6921], ["Al", 0.614, 0.7889, 0.6412], ["Al", 0.9672, 0.8921, 0.5109], ["O", 0.2559, 0.8736, 0.6278], ["Al", 0.6152, 0.2515, 0.5354], ["O", 0.4154, 0.557, 0.548], ["O", 0.4952, 0.7472, 0.6144], ["O", 0.8827, 0.8858, 0.4687], ["Al", 0.1514, 0.2097, 0.7782], ["O", 0.4751, 0.7924, 0.5373], ["Al", 0.475, 0.4562, 0.7625], ["O", 0.27, 0.7717, 0.7697], ["O", 0.2582, 0.4423, 0.6155], ["Al", 0.8804, 0.4865, 0.8259], ["O", 0.1113, 0.3478, 0.7638], ["Al", 0.1281, 0.8042, 0.9341], ["O", 0.7225, 0.9204, 0.9426], ["O", 0.909, 0.0572, 0.6992], ["O", 0.6636, 0.3775, 0.8946], ["O", 0.3094, 0.1187, 0.8731], ["O", 0.2613, 0.7174, 0.485], ["Al", 0.5933, 0.1446, 0.8483], ["O", 0.6348, 0.0087, 0.8714], ["O", 0.0973, 0.8995, 0.6929], ["O", 0.5345, 0.1378, 0.5501], ["O", 0.1101, 0.9108, 0.7744], ["O", 0.1223, 0.7005, 0.6468], ["Al", 0.1958, 0.2207, 0.6688], ["O", 0.8652, 0.3755, 0.4687], ["O", 0.5113, 0.8902, 0.8174], ["O", 0.9017, 0.3307, 0.6213], ["O", 0.6998, 0.8277, 0.759], ["O", 0.7775, 0.5908, 0.8255], ["O", 0.0274, 0.4367, 0.8459], ["O", 0.2045, 0.5042, 0.9567], ["Al", 0.2102, 0.856, 0.807], ["O", 0.7422, 0.4529, 0.6786], ["O", 0.1419, 0.574, 0.7856], ["Al", 0.0011, 0.9963, 0.8876], ["Al", 0.7168, 0.7057, 0.8521], ["O", 0.0429, 0.5337, 0.7101], ["O", 0.7997, 0.688, 0.907], ["O", 0.2903, 0.9255, 0.7185], ["O", 0.3511, 0.3863, 0.9808], ["O", 0.5307, 0.0675, 0.6208], ["O", 0.6942, 0.7018, 0.9822], ["Al", 0.1326, 0.4549, 0.5318], ["O", 0.2609, 0.8184, 0.5517], ["O", 0.3764, 0.5713, 0.7672], ["O", 0.2763, 0.2248, 0.9392], ["Al", 0.5691, 0.8007, 0.783], ["O", 0.0343, 0.0141, 0.4917], ["Al", 0.7323, 0.0339, 0.9087], ["O", 0.0901, 0.1365, 0.6867], ["Al", 0.9996, 0.3942, 0.8949], ["Al", 0.7739, 0.9185, 0.584], ["Al", 0.5024, 0.6671, 0.9102], ["O", 0.3638, 0.9943, 0.5635], ["O", 0.0922, 0.352, 0.5644], ["Al", 0.8728, 0.1817, 0.9272], ["O", 0.3687, 0.3934, 0.4721], ["O", 0.9807, 0.5181, 0.9299], ["Al", 0.0268, 0.0098, 0.6754], ["O", 0.1458, 0.2418, 0.6213], ["O", 0.3697, 0.7203, 0.8989], ["Al", 0.8287, 0.8269, 0.7883], ["O", 0.8508, 0.4682, 0.8775], ["O", 0.7673, 0.0462, 0.6086], ["Al", 0.2887, 0.4441, 0.6668], ["O", 0.0376, 0.9523, 0.627], ["O", 0.9517, 0.5074, 0.7811], ["O", 0.4617, 0.0189, 0.7168], ["O", 0.5326, 0.364, 0.5321], ["O", 0.033, 0.0119, 0.8372], ["O", 0.7058, 0.2185, 0.5766]]}, "definitions": "The barrier for holes is the channel's valence edge less the insulator's, and that for electrons is the insulator's conduction edge less the channel's. By our own rule, the glass's valence edge passes over one filled level for every 20 anions, which in oxides usually puts it 0.2 to 0.7 eV under the highest, and with nitrogen can put it further. Its conduction edge passes over up to as many empty levels that are spread over fewer than ten atoms.", "run_times": ["r²SCAN and HSE06 on the channel's crystal in our DFT code (8 atoms): 64 s on 16 vCPUs (AMD EPYC).", "melt, quench and vibrations of the glass with PET-MAD, 6 runs (125 atoms): 1,840 to 2,189 s each on 4 vCPUs (Intel Xeon).", "r²SCAN relaxation of the glass in our DFT code, 6 runs (125 atoms): 111 to 282 s each on 16 vCPUs (AMD EPYC, Intel Xeon).", "levels of the glass in our DFT code, once with HSE06 and twice with dielectric-dependent PBE0, 6 runs (125 atoms): 141 to 354 s each on 16 vCPUs (AMD EPYC, Intel Xeon).", "melt and quench of the insulator on the channel with PET-MAD, 10 runs (285 atoms): 723 to 1,754 s each on 16 vCPUs (AMD EPYC, Intel Xeon).", "r²SCAN relaxation of the stack in our DFT code, 10 runs (285 atoms): 217 to 1,145 s each on 16 vCPUs (AMD EPYC, Intel Xeon)."]}